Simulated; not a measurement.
{"formula": "Cu6NbVTe8", "space_group": "P-42m", "property": "electric field gradients and quadrupole couplings", "method": {"name": "r²SCAN+rVV10", "program": "dft", "known_error": "In our tests on 74 crystals, 83 quadrupole couplings of various elements lay typically 10% from the measured ones, and within 25% four times in five, though small ones can be far off."}, "notes": ["The gradients are for atoms at rest. Vzz is the tensor's principal value of largest size. A coupling is the size of eQVzz/h, for the isotope's tabulated quadrupole moment Q (Stone, IAEA, INDC(NDS)-0833, 2021). A site's number counts its element's sites in the structure's order.", "Spin–orbit coupling is left out, which can move the gradients at and beside Te. In our tests it moved some heavy elements' by next to nothing, and Bi's in Bi₂Se₃ by over half.", "The remaining notes are on the crystal's structure and ground state.", "r²SCAN+rVV10 puts Cu's and Ag's filled d levels too high, so such a compound's gap is typically 0.6 to 1.1 eV too narrow, and can close."], "values": {"sites": {"Cu1": {"Vzz_1e21_V_per_m2": -1.99, "asymmetry": 0.02, "Vzz_axis": "at right angles to c", "isotope": "63Cu", "quadrupole_coupling_size_MHz": 10.6, "highest_NQR_line_MHz": 5.29}, "Cu2": {"Vzz_1e21_V_per_m2": -1.52, "asymmetry": 0.01, "Vzz_axis": "at right angles to c", "isotope": "63Cu", "quadrupole_coupling_size_MHz": 8.07, "highest_NQR_line_MHz": 4.04}, "Cu3": {"Vzz_1e21_V_per_m2": -1.77, "asymmetry": 0.02, "Vzz_axis": "along c", "isotope": "63Cu", "quadrupole_coupling_size_MHz": 9.44, "highest_NQR_line_MHz": 4.72}, "Nb": {"Vzz_1e21_V_per_m2": 0.081, "asymmetry": 0.0, "isotope": "93Nb", "quadrupole_coupling_size_MHz": 0.624, "highest_NQR_line_MHz": 0.104}, "V": {"Vzz_1e21_V_per_m2": -0.06, "asymmetry": 0.0, "isotope": "51V", "quadrupole_coupling_size_MHz": 0.076, "highest_NQR_line_MHz": 0.016}, "Te1": {"Vzz_1e21_V_per_m2": -5.9, "asymmetry": 0.0}, "Te2": {"Vzz_1e21_V_per_m2": -11.6, "asymmetry": 0.02}}}, "structure": {"cell": {"a": 5.877, "c": 11.739}, "sites": [["Cu", "2e", 0.5, 0, 0], ["Cu", "2f", 0.5, 0, 0.5], ["Cu", "2g", 0, 0, 0.2506], ["Nb", "1a", 0, 0, 0], ["V", "1c", 0, 0, 0.5], ["Te", "4n", 0.252, 0.252, 0.3745], ["Te", "4n", 0.2606, 0.2606, 0.8691]], "relaxed_in": "r²SCAN+rVV10", "starting_structure": "a guess, made by putting other elements into another crystal's structure, and relaxing or resizing it with learned potentials"}, "ground_state": {"method": "r²SCAN+rVV10", "program": "dft", "energy_above_hull_meV_per_atom": 0, "magnetic_order": "none"}, "notes_on_the_results": {"notes": ["By Löwdin's projections, Cu1's d orbitals hold 9.76 electrons, and dxy + dx²−y² − (dxz + dyz)/2 − dz² is +0.02, with z along the axis of Vzz; Cu2's d orbitals hold 9.76 electrons, and dxy + dx²−y² − (dxz + dyz)/2 − dz² is +0.01, with z along the axis of Vzz; Cu3's d orbitals hold 9.76 electrons, and dxy + dx²−y² − (dxz + dyz)/2 − dz² is +0.02, with z along the axis of Vzz. These counts move charge from anions to cations, so they compare only between sites with like neighbours, and to about 0.03 electron. A positive imbalance makes Vzz more positive, but uneven p orbitals, which aren't counted, often outweigh it."]}, "run_times": {"this_property": ["r²SCAN+rVV10 single point with electric field gradients (16 atoms, 100 k-points): 62 s on 4 vCPUs (AMD EPYC).", "r²SCAN+rVV10 single point (16 atoms, 100 k-points): 86 s on 4 vCPUs (AMD EPYC).", "Together these used 9.9 vCPU-minutes."]}}